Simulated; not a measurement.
{"material": "amorphous SiO₂/largely crystalline HfO₂ with an oxide layer of La, at 10.9×10¹⁴ cations/cm²", "family": "thinner and thicker dipole layers between amorphous silica and largely crystalline hafnia", "design": {"dopant": "La", "codopant": null, "share": 50, "cations": 12}, "added_cations_1e14_per_cm2": {"La": 10.88}, "method": "Learned potentials made this structure. NEP89 quenched the two films, and PET-MAD relaxed them, and then, with every mass set to 25 u, melted the middle of the stack at 5000 K, held it at 3200 K for 4.5 ps, cooled it to 1400 K in 9 ps and then to 100 K, and relaxed it. r²SCAN at 500 eV (PAW, Γ point, dipole correction) then relaxed it for up to 12 steps, towards 0.12 eV/Å. Atoms tagged 0 stayed where the potentials put them, and those tagged 2 moved as one body. The undoped stacks' and crystalline oxides' values were calculated beforehand in the DFT code, with the same PAW files. A threshold shift is the vacuum step of a blank, which is the same stack with a layer of HfO₂, less this stack's. The blank's layer has as many cations as this one. What HSE06 adds to the blank is taken from a blank with eight. No cell was tested for whether bonds still join the silica to the hafnia.", "check_against_measurements": "At this dose the method failed its check. With La, Al and Y, mean shifts from the blank were 0.37 V off, where predicting no shift gives 0.29, though the three came out in the measured order. From the stack with no layer, which wasn't the check's zero, they were 0.20 V off. The measured values were interpolated or scaled from other doses, and the other elements and quantities are unchecked at this one. Measured with La alone, in other stacks: −55 mV for each 10¹⁴/cm² (Suarez-Segovia et al., IEEE Electron Device Letters), and −0.35 V from a cap of unknown dose (Sato et al., VLSI Symposium 2008).", "limits": "There is no silicon channel, gate metal or fixed charge, and the layer was put at the interface by hand. The potentials have no explicit long-range electrostatics. PET-MAD's energies favour large dipoles more than r²SCAN's do, so it probably exaggerates differences between layers. The slab's free faces can set its gap. The melt's height is fixed by an assumed volume for each oxide, which the added thickness mostly repeats.", "note": "This is one small glass. Its step scatters from glass to glass by 0.6 to 1.2 V, depending on the layer, so only the mean of many is a prediction. A state's shares are as the DFT code divides it among the atoms, and another division would give other shares.", "zero_of_the_shifts": "The blank only adds HfO₂ to HfO₂, which should shift nothing, yet its vacuum step lies 0.41 ± 0.05 V from that of the stack with no layer, for an unknown cause. So the zero of these shifts is unsure by about that much, and those from the blank were mostly more negative than the measured ones.", "threshold_shift_of_all_cells_V": {"mean": -0.911, "standard_error": 0.063, "cells": 128, "mean_from_the_stack_with_no_layer": -0.501}, "r2SCAN": {"vacuum_step_hafnia_less_silica_eV": -0.945, "slab_gap_eV": 3.44, "highest_filled_state_shares": {"Si": 0.0, "O": 0.87, "Hf": 0.01, "La": 0.11}, "lowest_empty_state_shares": {"Si": 0.0, "O": 0.47, "Hf": 0.52, "La": 0.01}, "threshold_shift_V": -0.679, "largest_force_left_eV_per_angstrom": 0.086, "dopants": {"La": {"effective_coordination_number": 5.08, "oxygen_bond_angstrom": 2.413, "share_of_its_oxygens_on_Si": 0.4, "share_of_its_oxygens_on_Hf": 0.57}}, "Si_O_Si_bridges": 41, "oxygens_on_one_Si": 14, "O_O_bonds": 0}, "structure_from_the_learned_potentials": {"cell_angstrom": [10.5, 10.5, 31.0], "elements": "Si Si O O O O Si Si O Si Si Si O O Si O O O O O Si Si Si O Si Si O O Si Si O Si O O O O O Si Si O O O O O O O O O O O Si O Si O O O Si O O O Si O O O O O O O O Si Si O O O O O Hf Hf Hf O O O Hf O O O O O Hf O Hf O Hf O O O O Hf O O Hf O Hf Hf Hf O O Hf Hf O Hf O O O O O Hf O O O O O Hf Hf Hf O Hf O Hf O O O O O O Hf O O O O O Hf O Hf O O O O La La O O O La O La La O La La La O O O O O La O La O La La O O", "tags": "111011101000100000101010100111110001000011100110010010100101111001100101112111111212122221212121122212221112112222121112212121122211112222221121111111111111111111111111111111", "positions_angstrom": [[8.834, 0.216, 13.279], [8.265, 0.924, 9.184], [1.951, 5.832, 9.637], [2.651, 1.291, 7.202], [3.537, 7.874, 13.651], [10.058, 0.776, 12.222], [4.248, 8.806, 12.552], [8.625, 1.405, 6.093], [0.071, 8.715, 11.629], [2.862, 2.906, 7.133], [1.826, 6.92, 8.486], [10.411, 3.842, 6.043], [5.169, 1.871, 14.48], [6.499, 3.457, 7.366], [7.624, 4.631, 7.41], [4.256, 3.054, 6.212], [7.015, 5.874, 6.586], [8.949, 10.359, 5.67], [5.0, 4.571, 12.905], [7.37, 8.236, 5.545], [0.047, 10.201, 11.019], [3.783, 0.12, 7.24], [2.262, 4.217, 9.78], [3.461, 9.398, 6.209], [7.352, 8.253, 11.896], [7.291, 8.768, 8.751], [8.755, 1.414, 7.736], [7.731, 1.329, 13.744], [4.731, 10.118, 19.409], [7.508, 3.851, 10.259], [2.62, 1.89, 13.598], [6.628, 1.318, 14.967], [2.096, 7.242, 5.34], [6.136, 8.044, 7.861], [7.091, 1.838, 5.607], [7.965, 9.686, 12.352], [9.135, 4.276, 6.956], [0.604, 6.722, 5.827], [6.324, 7.329, 6.397], [3.176, 3.6, 8.591], [5.767, 8.248, 12.292], [1.851, 9.808, 15.252], [7.814, 2.265, 9.955], [7.843, 4.937, 8.974], [9.776, 2.42, 5.461], [7.52, 8.08, 10.218], [1.637, 8.362, 9.209], [1.421, 3.504, 6.626], [3.222, 7.095, 7.662], [8.457, 4.349, 11.441], [3.409, 7.758, 6.184], [8.639, 8.682, 7.792], [4.754, 3.715, 11.599], [4.869, 7.239, 5.676], [3.504, 8.888, 11.093], [10.0, 7.893, 5.562], [8.78, 8.806, 6.143], [4.675, 2.105, 11.897], [7.026, 10.352, 8.999], [5.896, 3.964, 10.474], [4.129, 1.454, 13.279], [6.383, 10.365, 15.645], [0.828, 3.607, 10.057], [5.224, 0.85, 7.016], [3.758, 9.966, 8.701], [1.579, 0.088, 10.462], [3.214, 4.075, 11.092], [0.204, 5.249, 5.206], [0.657, 6.54, 7.444], [2.658, 9.491, 9.856], [5.748, 2.313, 6.494], [9.485, 0.086, 9.848], [10.38, 0.885, 17.829], [6.17, 2.216, 22.084], [7.918, 2.437, 25.788], [7.233, 2.181, 16.2], [7.519, 7.681, 21.68], [7.55, 4.001, 17.249], [3.651, 8.123, 22.088], [3.812, 6.552, 21.124], [7.674, 5.826, 18.112], [2.668, 5.942, 25.782], [0.237, 7.522, 21.52], [10.36, 2.44, 25.731], [4.946, 1.241, 19.631], [7.92, 5.936, 25.783], [2.661, 9.441, 25.786], [10.314, 7.692, 23.774], [9.064, 7.689, 25.361], [3.009, 1.432, 16.673], [6.478, 9.437, 24.261], [4.92, 6.064, 18.698], [9.065, 0.686, 25.363], [10.353, 4.155, 20.397], [7.591, 4.183, 23.971], [4.882, 7.544, 16.625], [6.831, 9.488, 22.242], [3.812, 0.688, 25.361], [5.064, 0.687, 23.776], [7.593, 0.684, 23.975], [10.261, 2.136, 19.554], [5.064, 7.686, 23.774], [3.812, 7.69, 25.358], [3.814, 4.189, 25.363], [3.215, 6.433, 17.642], [10.345, 0.415, 20.52], [8.846, 2.304, 21.471], [1.228, 5.942, 24.255], [8.601, 0.274, 21.72], [6.313, 6.148, 22.251], [6.478, 5.936, 24.26], [7.592, 7.688, 23.973], [5.064, 4.187, 23.778], [10.315, 0.688, 23.775], [1.758, 8.905, 21.95], [10.361, 5.941, 25.728], [1.94, 4.302, 20.766], [9.658, 10.134, 14.526], [1.739, 2.582, 19.422], [2.342, 7.692, 23.967], [2.343, 0.691, 23.97], [0.279, 7.626, 19.607], [6.477, 2.434, 24.261], [5.45, 5.358, 20.482], [1.225, 9.441, 24.256], [1.753, 2.686, 22.12], [6.835, 2.391, 20.15], [10.356, 9.441, 25.73], [1.229, 2.44, 24.258], [2.667, 2.441, 25.787], [4.373, 9.588, 20.946], [7.593, 0.458, 20.054], [9.228, 8.87, 21.663], [5.944, 3.548, 18.69], [5.103, 9.437, 25.728], [9.065, 4.185, 25.358], [5.109, 2.437, 25.735], [5.11, 5.941, 25.734], [7.913, 9.437, 25.794], [2.343, 4.19, 23.971], [1.293, 5.865, 22.1], [9.004, 4.294, 21.838], [10.315, 4.186, 23.773], [6.486, 7.449, 18.021], [3.435, 5.037, 16.301], [4.295, 10.317, 13.199], [5.899, 9.489, 18.485], [3.393, 9.805, 18.561], [9.778, 6.246, 10.888], [4.956, 5.884, 14.679], [8.406, 2.589, 18.722], [0.293, 5.472, 12.608], [8.255, 8.371, 17.567], [0.77, 8.198, 14.069], [7.292, 4.336, 20.794], [9.023, 4.942, 14.274], [1.146, 9.598, 18.789], [9.412, 4.367, 16.662], [3.651, 3.091, 17.992], [0.917, 1.383, 15.563], [7.946, 0.136, 17.573], [2.232, 5.2, 18.912], [4.006, 3.879, 20.727], [9.054, 6.307, 21.764], [10.062, 6.781, 15.27], [6.555, 7.363, 20.043], [0.931, 3.064, 12.34], [6.857, 4.943, 15.559], [9.955, 6.471, 17.542], [8.161, 7.02, 12.507], [3.868, 1.676, 21.827], [3.964, 9.791, 16.049], [10.352, 3.002, 14.245], [1.767, 7.738, 17.274]]}, "structure_after_r2SCAN": {"cell_angstrom": [10.5, 10.5, 31.0], "elements": "Si Si O O O O Si Si O Si Si Si O O Si O O O O O Si Si Si O Si Si O O Si Si O Si O O O O O Si Si O O O O O O O O O O O Si O Si O O O Si O O O Si O O O O O O O O Si Si O O O O O Hf Hf Hf O O O Hf O O O O O Hf O Hf O Hf O O O O Hf O O Hf O Hf Hf Hf O O Hf Hf O Hf O O O O O Hf O O O O O Hf Hf Hf O Hf O Hf O O O O O O Hf O O O O O Hf O Hf O O O O La La O O O La O La La O La La La O O O O O La O La O La La O O", "tags": "111011101000100000101010100111110001000011100110010010100101111001100101112111111212122221212121122212221112112222121112212121122211112222221121111111111111111111111111111111", "positions_angstrom": [[8.777, 0.162, 13.236], [8.263, 0.919, 9.18], [1.965, 5.847, 9.64], [2.651, 1.291, 7.202], [3.49, 7.788, 13.55], [10.035, 0.682, 12.207], [4.212, 8.713, 12.455], [8.625, 1.405, 6.093], [0.032, 8.642, 11.543], [2.862, 2.906, 7.133], [1.826, 6.92, 8.486], [10.411, 3.842, 6.043], [5.104, 1.792, 14.31], [6.499, 3.457, 7.366], [7.624, 4.631, 7.41], [4.256, 3.054, 6.212], [7.015, 5.874, 6.586], [8.949, 10.359, 5.67], [5.031, 4.423, 12.816], [7.37, 8.236, 5.545], [0.028, 10.145, 10.986], [3.783, 0.12, 7.24], [2.236, 4.227, 9.748], [3.461, 9.398, 6.209], [7.325, 8.193, 11.862], [7.291, 8.768, 8.751], [8.755, 1.414, 7.736], [7.684, 1.318, 13.624], [4.707, 10.046, 19.233], [7.471, 3.836, 10.238], [2.567, 1.8, 13.43], [6.555, 1.251, 14.822], [2.096, 7.242, 5.34], [6.136, 8.044, 7.861], [7.091, 1.838, 5.607], [7.911, 9.632, 12.31], [9.135, 4.276, 6.956], [0.604, 6.722, 5.827], [6.324, 7.329, 6.397], [3.176, 3.6, 8.591], [5.733, 8.152, 12.223], [1.773, 9.744, 15.148], [7.814, 2.259, 9.942], [7.843, 4.937, 8.974], [9.776, 2.42, 5.461], [7.52, 8.047, 10.192], [1.599, 8.381, 9.139], [1.421, 3.504, 6.626], [3.222, 7.095, 7.662], [8.396, 4.325, 11.44], [3.409, 7.758, 6.184], [8.639, 8.682, 7.792], [4.722, 3.622, 11.497], [4.869, 7.239, 5.676], [3.474, 8.774, 11.004], [10.0, 7.893, 5.562], [8.78, 8.806, 6.143], [4.618, 2.001, 11.718], [7.026, 10.352, 8.999], [5.849, 3.921, 10.366], [4.075, 1.365, 13.113], [6.344, 10.27, 15.441], [0.785, 3.632, 9.945], [5.224, 0.85, 7.016], [3.758, 9.966, 8.701], [1.564, 0.057, 10.459], [3.173, 4.044, 11.062], [0.204, 5.249, 5.206], [0.657, 6.54, 7.444], [2.634, 9.471, 9.82], [5.748, 2.313, 6.494], [9.49, 0.073, 9.815], [10.327, 0.827, 17.623], [6.173, 2.14, 21.898], [7.912, 2.343, 25.59], [7.09, 2.106, 16.09], [7.522, 7.58, 21.492], [7.511, 3.927, 17.102], [3.653, 8.063, 21.917], [3.829, 6.525, 20.934], [7.629, 5.749, 17.949], [2.663, 5.847, 25.584], [0.238, 7.448, 21.317], [10.354, 2.346, 25.533], [4.932, 1.172, 19.422], [7.914, 5.841, 25.585], [2.656, 9.346, 25.588], [10.308, 7.598, 23.576], [9.059, 7.595, 25.163], [2.974, 1.345, 16.524], [6.472, 9.342, 24.063], [4.873, 6.055, 18.542], [9.06, 0.592, 25.165], [10.33, 4.069, 20.204], [7.585, 4.089, 23.773], [4.852, 7.473, 16.445], [6.819, 9.382, 22.052], [3.806, 0.594, 25.163], [5.058, 0.593, 23.578], [7.587, 0.59, 23.777], [10.239, 2.055, 19.367], [5.059, 7.592, 23.576], [3.806, 7.596, 25.16], [3.809, 4.095, 25.165], [3.196, 6.354, 17.447], [10.322, 0.319, 20.294], [8.854, 2.21, 21.286], [1.223, 5.848, 24.057], [8.582, 0.176, 21.506], [6.313, 6.045, 22.059], [6.472, 5.842, 24.062], [7.586, 7.594, 23.775], [5.058, 4.093, 23.58], [10.31, 0.594, 23.577], [1.745, 8.824, 21.786], [10.355, 5.847, 25.53], [1.908, 4.228, 20.566], [9.546, 10.085, 14.513], [1.723, 2.498, 19.235], [2.336, 7.598, 23.769], [2.338, 0.597, 23.772], [0.278, 7.567, 19.413], [6.472, 2.34, 24.063], [5.446, 5.272, 20.274], [1.22, 9.347, 24.058], [1.736, 2.599, 21.93], [6.816, 2.319, 19.969], [10.35, 9.347, 25.532], [1.223, 2.346, 24.06], [2.661, 2.346, 25.589], [4.361, 9.539, 20.774], [7.562, 0.373, 19.862], [9.225, 8.784, 21.46], [5.899, 3.549, 18.578], [5.097, 9.342, 25.53], [9.06, 4.091, 25.16], [5.103, 2.342, 25.537], [5.105, 5.846, 25.536], [7.908, 9.343, 25.596], [2.337, 4.096, 23.773], [1.3, 5.779, 21.904], [8.988, 4.204, 21.658], [10.309, 4.092, 23.575], [6.462, 7.385, 17.84], [3.45, 4.948, 16.124], [4.241, 10.231, 13.062], [5.869, 9.406, 18.311], [3.366, 9.715, 18.396], [9.753, 6.215, 10.812], [4.947, 5.84, 14.513], [8.366, 2.518, 18.556], [0.293, 5.434, 12.5], [8.241, 8.294, 17.406], [0.712, 8.105, 13.998], [7.29, 4.25, 20.625], [8.942, 4.868, 14.125], [1.105, 9.519, 18.488], [9.368, 4.247, 16.525], [3.62, 3.02, 17.824], [0.874, 1.331, 15.425], [7.93, 0.048, 17.38], [2.217, 5.12, 18.72], [3.974, 3.816, 20.552], [9.072, 6.212, 21.569], [9.986, 6.69, 15.145], [6.586, 7.274, 19.852], [0.887, 3.014, 12.227], [6.823, 4.872, 15.412], [9.916, 6.365, 17.409], [8.136, 6.964, 12.47], [3.844, 1.607, 21.63], [3.932, 9.725, 15.879], [10.294, 2.937, 14.085], [1.731, 7.622, 17.038]]}, "run_times": ["melt and quench of 2 cells with the learned potential PET-MAD, 64 runs (174 atoms): 2,395 to 6,739 s each on 4 vCPUs (AMD EPYC, Intel Xeon).", "r²SCAN relaxation, 128 runs (174 atoms): 139 to 1,175 s each on 16 vCPUs (AMD EPYC, Intel Xeon).", "HSE06 single point, 4 runs (174 atoms): 492 to 1,382 s each on 16 vCPUs (AMD EPYC, Intel Xeon)."]}